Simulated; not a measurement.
{"formula": "Sc4GaSnO", "space_group": "Cmcm", "property": "relaxed structure and formation energy", "method": {"name": "r²SCAN", "program": "dft", "known_error": "On alloys and other crystals with few anions or none in our tests, it missed measured formation enthalpies by 0.05 eV per atom and volumes by 1.5% on average. Its competing phases and elements may have used any of our builds. Put on one zero, their energies agreed within 0.13 meV per atom in nine of ten, but about one magnetic run in fifty ended in another state."}, "notes": ["A learned potential took the relaxation's first steps, and DFT finished it. No distortion of lower symmetry was looked for, except any that an order of spins or orbitals brings, so the crystal may be unstable against one.", "The values with spin–orbit coupling rest on a further run, with no atom moved and the spins started along c. All the others leave it out.", "The hull is built from a list of measured and predicted phases of these elements, in the same method. Most of those were relaxed by a learned potential and then loosely by DFT, which in a few left the potential's cell as it was.", "In our tests the cohesive energies of 22 transition metals missed by 0.4 eV per atom on average, and a compound carries its elements' errors in proportion.", "The states at the Fermi level are averaged over about 0.1 eV.", "A label such as Sc1 counts that element's sites, in the structure's order.", "Our list of phases has no other structure of this formula, so none was compared."], "caution": "Some of these results are doubtful; see the notes after them.", "structure": {"cell": {"a": 5.994, "b": 15.123, "c": 6.002}, "sites": [["Sc", "4c", 0, 0.0762, 0.25], ["Sc", "4c", 0, 0.4115, 0.25], ["Sc", "8d", 0.25, 0.25, 0], ["Ga", "4c", 0, 0.8859, 0.25], ["Sn", "4c", 0, 0.6062, 0.25], ["O", "4c", 0, 0.2516, 0.25]], "relaxed_in": "r²SCAN", "before_relaxation": {"source": "a calculated one from the Alexandria database", "space_group": "Cmcm", "cell": {"a": 6.038, "b": 15.103, "c": 6.045}, "sites": [["Sc", "4c", 0, 0.0781, 0.25], ["Sc", "4c", 0, 0.4104, 0.25], ["Sc", "8d", 0.25, 0.25, 0], ["Ga", "4c", 0, 0.8864, 0.25], ["Sn", "4c", 0, 0.6052, 0.25], ["O", "4c", 0, 0.2505, 0.25]]}}, "values": {"formation_energy_eV_per_atom": -1.375, "energy_above_hull_meV_per_atom": 65, "cohesive_energy_eV_per_atom": 4.95, "band_gap_eV": 0.0, "states_at_fermi_level_per_eV_per_atom": 0.53, "unenhanced_sommerfeld_coefficient_mJ_per_K2_per_mol_of_atoms": 1.24, "density_g_per_cm3": 4.69, "volume_Å3_per_atom": 19.43, "magnetic_order": "ferromagnetic", "kind_of_order_is_decided_in_this_method": true, "net_moment_μB_per_formula_unit": 0.99, "formation_energy_with_spin_orbit_eV_per_atom": -1.375, "band_gap_with_spin_orbit_eV": 0.0, "states_at_fermi_level_with_spin_orbit_per_eV_per_atom": 0.54, "dimensions_of_bonding": 3, "is_polar": false, "nearest_neighbours_Å": {"Sc–O": 2.12, "Sc–Ga": 2.88, "Sc–Sn": 2.94}, "neighbours": {"Sc1": "1 O at 2.65 Å, 3 Ga (1 at 2.88 and 2 at 3.06 Å), 2 Sn at 3.03 Å and 4 Sc at 3.38 Å", "Sc2": "1 O at 2.42 Å, 3 Sn (1 at 2.94 and 2 at 3.01 Å), 2 Ga at 3.02 Å and 4 Sc at 3.23 Å", "Sc3": "2 O at 2.12 Å (180° apart), 2 Ga at 2.95 Å, 8 Sc (4 at 3.00, 2 at 3.23 and 2 at 3.38 Å) and 2 Sn at 3.04 Å", "Ga": "9 Sc at 2.88 to 3.06 Å", "Sn": "9 Sc at 2.94 to 3.04 Å", "O": "6 Sc (4 at 2.12, 1 at 2.42 and 1 at 2.65 Å) [OSc₆ octahedron, uneven bonds]"}, "lowest_mixture_of_other_formulas": [{"formula": "Sc5Sn3", "space_group": "P6_3/mcm", "share_of_atoms": 0.381, "formation_energy_eV_per_atom": -0.753, "structure_is_from": "the Materials Project"}, {"formula": "Sc3Ga2", "space_group": "I4/mcm", "share_of_atoms": 0.286, "formation_energy_eV_per_atom": -0.643, "structure_is_from": "the Materials Project"}, {"formula": "Sc2O3", "space_group": "Ia-3", "share_of_atoms": 0.191, "formation_energy_eV_per_atom": -3.857, "structure_is_from": "the Materials Project"}, {"formula": "Sc3GaO", "space_group": "Pm-3m", "share_of_atoms": 0.143, "formation_energy_eV_per_atom": -1.639, "structure_is_from": "OQMD"}], "energy_above_that_mixture_meV_per_atom": 65}, "notes_on_the_results": {"notes": ["The formation energy is relative to hcp Sc (ferromagnetic in r²SCAN, unlike the real metal; the moments lower that metal by about 40 meV per Sc atom), α-Ga, grey Sn and O₂ molecules.", "DFT often gives a metal weak moments that the real one lacks, so this one's may not be real."]}, "run_times": {"relaxation_and_ground_state": ["The learned potential PET-MAD, first guess at the structure, which DFT may not use (14 atoms): 10 s on 4 vCPUs (Intel Xeon).", "r²SCAN single point, 4 runs (14 atoms): from 16 s (120 k-points, light settings) to 1.7 min (120 k-points, spin-polarised, light settings) on 4 vCPUs (Intel Xeon), summing to 3.0 min.", "r²SCAN single point, 11 runs: from 14 s (14 atoms, 144 k-points, spin-polarised, light settings) to 85 s (28 atoms, 72 k-points, spin-polarised, light settings) on 16 vCPUs (Intel Xeon), summing to 7.3 min.", "r²SCAN relaxation, 2 runs (14 atoms): 18 s (144 k-points, spin-polarised, 5 steps) and 18 s (160 k-points, 6 steps) on 16 vCPUs.", "r²SCAN single point with band energies (14 atoms, 320 k-points, bands at 166 k-points, spin-polarised): 46 s on 16 vCPUs (Intel Xeon).", "r²SCAN single point with density of states (14 atoms, 72 k-points, 576-point k-mesh for the density of states, spin-polarised): 35 s on 16 vCPUs (Intel Xeon).", "r²SCAN+SOC single point with density of states (14 atoms, 72 k-points, 576-point k-mesh for the density of states): 1.9 min on 16 vCPUs (Intel Xeon).", "Together these used 3.2 vCPU-hours."]}}